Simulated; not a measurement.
{"formula": "Ba3Bi2F12", "space_group": "P1", "property": "lattice thermal conductivity", "of": {"temperature_K": 300}, "method": {"name": "harmonic phonons by finite displacements in r²SCAN", "program": "Our DFT code for the forces and phonopy 4.13 for the interpolation, with our own scripts for the force constants and sums", "known_error": "In our tests of r²SCAN, 11 of 136 crystals with a measured structure had an imaginary mode, and in 7 crystals whose lowest mode was at 20i to 73i cm⁻¹, VASP's lay within 9 cm⁻¹ of it."}, "notes": ["Wavevectors q are in the reciprocal axes of the conventional cell.", "The vibrations are calculated without spin–orbit coupling, which can shift them with such heavy atoms.", "The remaining notes are on the crystal's structure and ground state.", "Without spin–orbit coupling, the gap in r²SCAN of a compound of Pb, Bi or Po can be far wider than the real one, as it is in PbTe and Bi₂Te₃.", "With spin–orbit coupling a gap in r²SCAN is usually too narrow, so it needn't be nearer the real one than the gap without."], "caution": "Some of these results are doubtful; see the notes after them.", "structure": {"cell": {"a": 4.343, "b": 4.384, "c": 17.652, "alpha": 91.47, "beta": 94.93, "gamma": 119.2}, "sites": [["Ba", "1a", 0, 0, 0], ["Ba", "1a", 0.2251, 0.5906, 0.7953], ["Ba", "1a", 0.4513, 0.1849, 0.59], ["Bi", "1a", 0.7597, 0.9112, 0.4059], ["Bi", "1a", 0.8188, 0.4919, 0.2041], ["F", "1a", 0.041, 0.9208, 0.2901], ["F", "1a", 0.0337, 0.9763, 0.1468], ["F", "1a", 0.0159, 0.3897, 0.4735], ["F", "1a", 0.1464, 0.5386, 0.6455], ["F", "1a", 0.3069, 0.6449, 0.9506], ["F", "1a", 0.3222, 0.052, 0.4361], ["F", "1a", 0.3966, 0.6618, 0.2106], ["F", "1a", 0.5317, 0.2366, 0.7447], ["F", "1a", 0.6958, 0.3521, 0.059], ["F", "1a", 0.7839, 0.3122, 0.3302], ["F", "1a", 0.7475, 0.811, 0.537], ["F", "1a", 0.9195, 0.9452, 0.8479]], "relaxed_in": "r²SCAN", "starting_structure": "a calculated one from the Alexandria database"}, "values": {"conductivity_W_per_m_K": null}, "ground_state": {"method": "r²SCAN", "program": "our DFT code", "energy_above_hull_meV_per_atom": 68, "magnetic_order": "none"}, "notes_on_the_results": {"notes": ["No conductivity was calculated, since the Boltzmann equation needs every phonon to be real.", "There are imaginary modes at 6 of the 8 wavevectors that were calculated. The lowest calculated mode is 49i cm⁻¹ at q = (1/2, 0, 0). It has 89% of its kinetic energy on F. F moves furthest. So the crystal would distort at 0 K, unless zero-point motion prevents it. Heat can make such a structure stable, which harmonic phonons can't show."]}, "run_times": {"this_property": ["Our DFT code, r²SCAN single point, 460 runs: from 6 s (17 atoms, 72 k-points) to 67 s (34 atoms, 36 k-points) on 16 vCPUs, summing to 3.2 h.", "Our DFT code, r²SCAN DFPT permittivity and Born charges with their ground state (17 atoms, 36 k-points, further k-points of its own for the field's response): 29 s on 16 vCPUs (Intel Xeon).", "phonopy, phonon spectrum and thermal properties from given force constants (17 atoms): 7 s on 4 vCPUs (AMD EPYC).", "phonopy, phonon density of states from given force constants (17 atoms): 3 s on 4 vCPUs (AMD EPYC).", "Together these used 51 vCPU-hours."]}}